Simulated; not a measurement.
{"formula": "CsFeScTe3", "space_group": "P2_1/m", "property": "Bader charges", "method": {"name": "r²SCAN+rVV10, with Bader's analysis of the density", "program": "our DFT code", "known_error": "In our tests on over 100 crystals, our DFT code's and VASP's mean charges of an element differed by 0.01 e in the median, and by about 0.3 e at most, in perchlorates, where our DFT code's match a calculation with all the electrons."}, "notes": ["Sites are numbered by element in the order of the structure's list, and are given only where an element's atoms differ by 0.05 e or more.", "A Bader charge is not an oxidation state: in a salt it's usually smaller, and in an alloy it also counts how the atoms share the space.", "Our own script averages the atoms' charges, and gives any maximum of the density on a bond between two like atoms of a non-metal or metalloid to those atoms.", "The values leave out spin–orbit coupling.", "The remaining notes are on the crystal's structure and ground state.", "r²SCAN's large moments can open a gap in a chalcogenide or pnictide of Fe, Co or Ni that is really a metal, as FeSe is, though a real gap may also be over twice as wide.", "r²SCAN+rVV10 can choose the wrong magnetic order, or give one to a crystal that really has none.", "r²SCAN puts the magnetic metals Cr, Fe and Co too low in energy beside many of their compounds, so this crystal's energy above the hull may be too high."], "caution": "The crystal's structure or ground state is in some doubt; see the notes after the results.", "structure": {"cell": {"a": 10.201, "b": 4.189, "c": 10.547, "beta": 113.76}, "sites": [["Cs", "2e", 0.2124, 0.25, 0.2385], ["Fe", "2e", 0.0658, 0.25, 0.5817], ["Sc", "2e", 0.6643, 0.25, 0.1404], ["Te", "2e", 0.1276, 0.25, 0.8494], ["Te", "2e", 0.5267, 0.25, 0.8432], ["Te", "2e", 0.7839, 0.25, 0.4536]], "relaxed_in": "r²SCAN+rVV10", "starting_structure": "a calculated one from the Open Quantum Materials Database"}, "values": {"mean_charges_e": {"Cs": 0.78, "Fe": 0.63, "Sc": 1.7, "Te": -1.03}, "charges_of_unlike_sites_e": {"Te1": -1.08, "Te2": -1.16, "Te3": -0.85}, "mean_basin_volumes_Å3": {"Cs": 38.6, "Fe": 14.9, "Sc": 11.8, "Te": 44.8}}, "ground_state": {"method": "r²SCAN+rVV10", "program": "our DFT code", "energy_above_hull_meV_per_atom": 24, "magnetic_order": "antiferromagnetic", "kind_of_order_is_decided_in_this_method": false}, "notes_on_the_results": {"notes": ["The basins leave out 3% of the cell, where the density is under 0.001 electrons per bohr³.", "The remaining notes are on the crystal's structure and ground state.", "The ground state's band edges weren't searched for again with spin–orbit coupling, so its gap with that may be too wide."]}, "run_times": {"this_property": ["Our DFT code, r²SCAN+rVV10 single point with Bader charges (24 atoms, 120 k-points, spin-polarised): 2.7 min on 16 vCPUs (Intel Xeon)."]}}